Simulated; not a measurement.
{"formula": "Sr2MgWO6", "space_group": "Fm-3m", "property": "effective masses", "method": {"name": "r²SCAN without spin–orbit coupling or phonons, as the bare bands' conductivity masses, averaged over each edge's carriers at 300 K", "program": "The DFT code and BoltzTraP2 26.3.1", "known_error": "In our tests against HSE06 with spin–orbit coupling, r²SCAN's mean masses were 8% off for the electrons of 12 semiconductors and 13% off for the holes of nine, which were mostly too light."}, "notes": ["The distance to the next band is the least at one k-point, among the states within 0.1 eV of the edge.", "Spin–orbit coupling on its heavy atoms can change the masses markedly.", "The remaining notes are on the crystal's structure and ground state.", "A real form can lie above another if it is made at high pressure or temperature. DFT can also misrank two forms, as r²SCAN puts rutile above anatase, and hcp Co above bcc.", "In a wide-gap oxide of Ti, V, Nb, Ta, Mo or W, the gap in r²SCAN is typically 0 to 15% below the measured edge of absorption, by our tests."], "caution": "The crystal's structure or ground state is in some doubt; see the notes after the results.", "structure": {"cell": {"a": 7.911}, "sites": [["Sr", "8c", 0.25, 0.25, 0.25], ["Mg", "4a", 0, 0, 0], ["W", "4b", 0.5, 0.5, 0.5], ["O", "24e", 0.2581, 0, 0]], "relaxed_in": "r²SCAN", "starting_structure": "a calculated one from the Materials Project"}, "values": {"electron_mass_mₑ": 1.2, "electron_density_of_states_mass_mₑ": 4.1, "effective_density_of_conduction_states_at_300_K_per_cm3": 2.1e+20, "conduction_bottom_at": "X", "distance_to_the_next_conduction_band_eV": 0.14, "hole_mass_mₑ": 2.0, "hole_density_of_states_mass_mₑ": 5.7, "effective_density_of_valence_states_at_300_K_per_cm3": 3.4e+20, "valence_top_at": "Γ", "distance_to_the_next_valence_band_eV": 0.0}, "ground_state": {"method": "r²SCAN", "program": "dft", "energy_above_hull_meV_per_atom": 6, "magnetic_order": "none"}, "notes_on_the_results": {"notes": ["Three bands meet at the valence top.", "The remaining notes are on the crystal's structure and ground state.", "The crystal lies 6 meV per atom above another structure of this formula, one from the Materials Project in space group I4/m."]}, "run_times": {"this_property": ["r²SCAN single point with band energies, 3 runs (10 atoms, 4×4×4 k-mesh): from 4 s (bands at 1 k-point) to 9 s (bands at 118 k-points) on 4 vCPUs (AMD EPYC), summing to 18 s.", "r²SCAN single point with band energies, 3 runs (10 atoms, 4×4×4 k-mesh): from 5 s (bands at 211 k-points) to 8 s (bands at 320 k-points) on 16 vCPUs (AMD EPYC), summing to 20 s.", "BoltzTraP2, band interpolation and Boltzmann transport (10 atoms, 6 bands, 327 irreducible k-points): 7 s on 4 vCPUs (AMD EPYC).", "Together these used 7.0 vCPU-minutes."]}}